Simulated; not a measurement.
{"formula": "Ba7SeS5", "space_group": "Cmcm", "property": "Bader charges", "method": {"name": "r²SCAN+rVV10, with Bader's analysis of the density", "program": "our DFT code", "known_error": "In our tests on over 100 crystals, our DFT code's and VASP's mean charges of an element differed by 0.01 e in the median, and by about 0.3 e at most, in perchlorates, where our DFT code's match a calculation with all the electrons."}, "notes": ["Sites are numbered by element in the order of the structure's list, and are given only where an element's atoms differ by 0.05 e or more.", "A Bader charge is not an oxidation state: in a salt it's usually smaller, and in an alloy it also counts how the atoms share the space.", "Our own script averages the atoms' charges, and gives any maximum of the density on a bond between two like atoms of a non-metal or metalloid to those atoms.", "Electrons between the atoms, as in an electride, count as an atom's unless the density has a maximum there.", "The remaining notes are on the crystal's structure and ground state.", "r²SCAN+rVV10 can give a metal moments that are too large, or that the real one lacks, and can choose the wrong order."], "caution": "The crystal's structure or ground state is in some doubt; see the notes after the results.", "values": {"mean_charges_e": {"Ba": 1.32, "Se": -1.5, "S": -1.51}, "charges_of_unlike_sites_e": {"Ba1": 1.17, "Ba2": 1.38, "Ba3": 1.27, "Ba4": 1.39}, "mean_basin_volumes_Å3": {"Ba": 30.3, "Se": 46.9, "S": 36.7}, "electrons_outside_the_atoms_per_formula_unit": 0.21}, "structure": {"cell": {"a": 4.511, "b": 14.859, "c": 26.689}, "sites": [["Ba", "4c", 0, 0.4589, 0.25], ["Ba", "8f", 0, 0.088, 0.605], ["Ba", "8f", 0, 0.1794, 0.1763], ["Ba", "8f", 0, 0.3627, 0.5351], ["Se", "4c", 0, 0.7932, 0.25], ["S", "4a", 0, 0, 0], ["S", "8f", 0, 0.2736, 0.0741], ["S", "8f", 0, 0.4548, 0.6436]], "relaxed_in": "r²SCAN+rVV10", "starting_structure": "a calculated one from the Alexandria database"}, "ground_state": {"method": "r²SCAN+rVV10", "program": "our DFT code", "energy_above_hull_meV_per_atom": 51, "magnetic_order": "ferromagnetic", "kind_of_order_is_decided_in_this_method": false}, "notes_on_the_results": {"notes": ["The density has maxima away from the nuclei, whose 0.21 electrons per formula unit belong to no atom.", "The remaining notes are on the crystal's structure and ground state.", "The magnetic order is undecided, since a rougher run with opposed spins, which are slight within the atomic spheres, ended near or below parallel spins and wasn't followed up."]}, "run_times": {"this_property": ["Our DFT code, r²SCAN+rVV10 single point with Bader charges (26 atoms, 96 k-points, spin-polarised): 3.8 min on 16 vCPUs (Intel Xeon)."]}}